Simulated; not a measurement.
{"formula": "C18H16O5S", "space_group": "P-1", "property": "Bader charges", "method": {"name": "r²SCAN+rVV10, with Bader's analysis of the density", "program": "our DFT code", "known_error": "In our tests on over 100 crystals, our DFT code's and VASP's mean charges of an element differed by 0.01 e in the median, and by about 0.3 e at most, in perchlorates, where our DFT code's match a calculation with all the electrons."}, "notes": ["Sites are numbered by element in the order of the structure's list, and are given only where an element's atoms differ by 0.05 e or more.", "A Bader charge is not an oxidation state: in a salt it's usually smaller, and in an alloy it also counts how the atoms share the space.", "Our own script averages the atoms' charges, and gives any maximum of the density on a bond between two like atoms of a non-metal or metalloid to those atoms.", "The remaining notes are on the crystal's structure and ground state.", "In a crystal of molecules, the gap in r²SCAN+rVV10 was typically 35 to 45% narrower than by G₀W₀ in our tests."], "structure": {"cell": {"a": 4.896, "b": 12.189, "c": 13.542, "alpha": 69.95, "beta": 84.88, "gamma": 78.08}, "sites": [["C", "2i", -0.0101, 0.2202, 0.3425], ["C", "2i", 0.0089, 0.3457, 0.4457], ["C", "2i", 0.0921, 0.1837, 0.9104], ["C", "2i", 0.1156, 0.6749, 0.6333], ["C", "2i", 0.1288, 0.6053, 0.8713], ["C", "2i", 0.1414, 0.808, 0.7371], ["C", "2i", 0.1993, 0.922, 0.7129], ["C", "2i", 0.221, 0.722, 0.8353], ["C", "2i", 0.2116, 0.1386, 0.4], ["C", "2i", 0.2354, 0.2646, 0.5004], ["C", "2i", 0.2895, 0.7693, 0.2911], ["C", "2i", 0.3367, 0.1605, 0.4771], ["C", "2i", 0.3576, 0.9477, 0.7788], ["C", "2i", 0.3729, 0.593, 0.6846], ["C", "2i", 0.3563, 0.1117, 0.0637], ["C", "2i", 0.3807, 0.7486, 0.9011], ["C", "2i", 0.3666, 0.2935, 0.5804], ["C", "2i", 0.4571, 0.8597, 0.8718], ["H", "2i", -0.02, 0.7293, 0.1469], ["H", "2i", 0.0713, 0.574, 0.5353], ["H", "2i", 0.0822, 0.8537, 0.0446], ["H", "2i", 0.086, 0.3888, 0.1494], ["H", "2i", 0.1322, 0.9891, 0.6384], ["H", "2i", 0.1501, 0.5631, 0.9563], ["H", "2i", 0.1375, 0.8497, 0.2564], ["H", "2i", 0.2098, 0.121, 0.8739], ["H", "2i", 0.1901, 0.6925, 0.3287], ["H", "2i", 0.2902, 0.0589, 0.3803], ["H", "2i", 0.4157, 0.034, 0.757], ["H", "2i", 0.4387, 0.752, 0.2311], ["H", "2i", 0.4676, 0.534, 0.6409], ["H", "2i", 0.4393, 0.6825, 0.9769], ["H", "2i", 0.5258, 0.6422, 0.6943], ["H", "2i", 0.4836, 0.901, 0.4824], ["O", "2i", 0.2733, 0.2041, 0.9776], ["O", "2i", 0.2841, 0.0163, 0.0873], ["O", "2i", 0.2978, 0.3861, 0.5992], ["O", "2i", 0.3777, 0.5384, 0.1381], ["O", "2i", 0.428, 0.7939, 0.3687], ["S", "2i", 0.334, 0.4923, 0.819]], "relaxed_in": "r²SCAN+rVV10", "starting_structure": "a measured one from the Crystallography Open Database"}, "values": {"mean_charges_e": {"C": 0.19, "H": 0.08, "O": -1.22, "S": 1.32}, "charges_of_unlike_sites_e": {"C1": -0.02, "C2": -0.03, "C3": 0.41, "C4": -0.01, "C5": -0.16, "C6": -0.02, "C7": -0.03, "C8": -0.01, "C9": -0.03, "C10": -0.02, "C11": 0.41, "C12": -0.03, "C13": -0.03, "C14": -0.15, "C15": 1.65, "C16": -0.03, "C17": 1.62, "C18": -0.02, "H1": 0.07, "H2": 0.13, "H3": 0.08, "H4": 0.1, "H5": 0.05, "H6": 0.09, "H7": 0.07, "H8": 0.05, "H9": 0.06, "H10": 0.06, "H11": 0.08, "H12": 0.07, "H13": 0.09, "H14": 0.12, "H15": 0.07, "H16": 0.07, "O1": -1.15, "O2": -1.23, "O3": -1.23, "O4": -1.33, "O5": -1.15}, "mean_basin_volumes_Å3": {"C": 9.4, "H": 6.1, "O": 16.9, "S": 17.4}}, "ground_state": {"method": "r²SCAN+rVV10", "program": "our DFT code", "energy_above_hull_meV_per_atom": 203, "magnetic_order": "none"}, "run_times": {"this_property": ["Our DFT code, r²SCAN+rVV10 single point with Bader charges (80 atoms, 60 k-points): 38 s on 16 vCPUs (AMD EPYC)."]}}